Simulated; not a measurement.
{"material": "amorphous Si₄₃Ca₃₉Al₁₈ oxide", "family": "silicate glasses and oxynitrides", "design": {"base": "Si", "second": "Al", "second_percent": 18, "third": "Ca", "third_percent": 39, "fourth": null, "fourth_percent": 0, "nitrogen": 0}, "nominal_atomic_percent": {"Al": 7.14, "Ca": 15.48, "O": 60.32, "Si": 17.06}, "method": "The learned potential PET-MAD-S 1.6 cooled 6 melts of about 99 atoms (starting temperature 3600 to 4100 K) at 79 to 91 K/ps, with its pressure corrected to DFT's, to 45% of their starting temperature, and then to 300 K in a few ps. r²SCAN+rVV10 then relaxed each glass's atoms and volume at 0 K. Springs kept the hot anions from pairing. So fast a quench leaves more disorder than a real glass has, and the composition may really crystallise or unmix. VASP then calculated the cells in r²SCAN+rVV10 at one k-point, without spin. A cell counts as relaxed if no force is over 0.15 eV/Å. A learned potential proposes how the ions follow a strain or a field, and directions in which it slides are pinned. That can leave one cell's modulus a fifth too high. The moduli are Voigt's averages, an upper bound. Neighbours are counted within 1.32 times the cation's usual distance to its three nearest anions, and their means are over the cations. The mean bond length averages each kind of bond's median. The formation energy is from the elements' crystals and molecules, whose runs had their own cutoff and k-meshes, with no correction. The electrons' responses are plain r²SCAN's. The spectrum is of independent electrons on a finer mesh, with the empty bands raised by HSE06's shift. Tauc's line is fitted where α is 30,000 to 200,000 per cm, and no gap is given where it ends well below the cells' lowest transitions. The index is at 633 nm, from ε∞ in a finite field, with that spectrum's dispersion.", "check_against_measurements": {"summary": "Against measurements on dense films and bulk glasses of oxides and oxynitrides, this method's mean error, and its root-mean-square error in a change, were: density 1% low and 5% (45 cases); Young's modulus 18% low and 21% (29 cases); index 1% high and 3% (34 cases); dielectric constant κ 3% low and 37% (76 cases); Tauc gap 13% low and 23% (31 cases, and 1 with no value). Over amorphous materials of all sorts, they were 1% high and 2% for 50 bond lengths, and 1% high and 13% for 53 coordination numbers. No formation energy or thermal conductivity was compared.", "properties": {"density": {"bar": "met", "least_change_taken_as_resolved": "12%"}, "Young's modulus": {"bar": "missed, with an error in a change of 21% (23% among films), against a bar of 11% and 64% for predicting no change", "least_change_taken_as_resolved": "26%"}, "refractive index": {"bar": "missed, with an error in a change of 4.1% among films, against a bar of 3.5% and 19% for predicting no change", "least_change_taken_as_resolved": "7%"}, "dielectric constant κ": {"bar": "missed, with an error in a change of 37% (45% among films), against a bar of 15% and 90% for predicting no change", "least_change_taken_as_resolved": "45%"}, "Tauc gap": {"bar": "missed, with an error in a change of 23%, against a bar of 9% and 39% for predicting no change", "least_change_taken_as_resolved": "26%"}, "mean bond length": {"bar": "missed, with an error in a change of 2.7% among films, against a bar of 2% and 22% for predicting no change", "least_change_taken_as_resolved": "4%"}, "mean coordination number": {"bar": "missed, with an error in a change of 13% (15% among films), against a bar of 10% and 69% for predicting no change", "least_change_taken_as_resolved": "17%"}}}, "density_g_per_cm3": {"mean": 2.751, "standard_error": 0.031, "cells": 6}, "youngs_modulus_gpa": {"mean": 75.674, "standard_error": 2.17, "cells": 6}, "refractive_index": {"mean": 1.623, "standard_error": 0.008, "cells": 4}, "static_dielectric_constant": {"mean": 8.118, "standard_error": 0.234, "cells": 4}, "tauc_gap_ev": {"mean": 6.388, "standard_error": 0.049, "cells": 4}, "mean_coordination": {"mean": 4.843, "standard_error": 0.034, "cells": 6}, "mean_bond_length_angstrom": {"mean": 2.024, "standard_error": 0.004, "cells": 6}, "formation_energy_ev_per_atom": {"mean": -3.216, "standard_error": 0.009, "cells": 6}, "reuss_lower_bound_on_youngs_modulus_gpa": 65.451, "neighbours": {"Al": {"O": {"number": 4.119, "median_distance_angstrom": 1.764}}, "Ca": {"O": {"number": 6.109, "median_distance_angstrom": 2.392}}, "O": {"Al": {"number": 0.482, "median_distance_angstrom": 1.764}, "Ca": {"number": 1.565, "median_distance_angstrom": 2.392}, "Si": {"number": 1.136, "median_distance_angstrom": 1.628}}, "Si": {"O": {"number": 4.0, "median_distance_angstrom": 1.628}}}, "spectrum": {"note": "Near and below the gap it includes the defect states that so fast a quench leaves.", "photon_energy_ev": [5.4, 5.9, 6.4, 6.9, 7.4, 7.9, 8.4, 8.9, 9.4], "epsilon_2": [0.0, 0.007, 0.035, 0.106, 0.258, 0.495, 0.955, 1.503, 2.027]}, "notes_on_the_results": {"remarks": ["HSE06's highest filled and lowest empty levels at Γ, which may be a defect's, lie 5.56, 5.07, 5.56, 5.47 eV apart in the cells. It puts the six levels on each side of the gap 1.20 eV further apart, on average, than r²SCAN does.", "Tauc's line is fitted to the cells' mean r²SCAN spectrum of independent electrons, raised by that much, where α is 30,000 to 200,000 cm⁻¹. α first reaches 10,000 cm⁻¹ at 6.55 eV and 100,000 cm⁻¹ at 7.90 eV.", "The cells' own indices are 1.638, 1.627, 1.625, 1.601, and those cells' mean density is 2.778 g/cm³."]}, "run_times": ["melt and quench on the learned potential PET-MAD-S 1.6 (with VASP's single points, to correct its pressure), 6 runs (96 to 103 atoms): 4,300 to 9,595 s each on 4 vCPUs (AMD EPYC, Intel Xeon).", "r²SCAN+rVV10 relaxation in VASP, 6 runs (96 to 103 atoms): 261 to 1,054 s each on 16 vCPUs (AMD EPYC, Intel Xeon).", "r²SCAN response to a field in VASP, 4 runs (96 to 103 atoms): 1,079 to 2,800 s each on 16 vCPUs (AMD EPYC, Intel Xeon).", "r²SCAN+rVV10 force constants in VASP, 4 runs (96 to 103 atoms): 420 to 845 s each on 16 vCPUs (AMD EPYC, Intel Xeon).", "r²SCAN+rVV10 elastic constants in VASP, 6 runs (96 to 103 atoms): 762 to 1,144 s each on 16 vCPUs (AMD EPYC, Intel Xeon).", "HSE06 levels in VASP, 4 runs (96 to 103 atoms): 206 to 269 s each on 16 vCPUs (AMD EPYC, Intel Xeon).", "r²SCAN optical spectrum in VASP, 4 runs (96 to 103 atoms): 555 to 1,009 s each on 16 vCPUs (AMD EPYC, Intel Xeon)."]}